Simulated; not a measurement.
{"formula": "TlPbTiBr6", "space_group": "P1", "property": "orbital make-up of the electronic states", "method": {"name": "r²SCAN+U+rVV10 (U = 1.4 eV on Ti), with Löwdin's projections of the states", "program": "our DFT code", "known_error": "In our tests on eleven compounds of Cr to Ni, VASP's U, which acts on other orbitals than our DFT code's, gave the d states 1 to 9 points more of the valence edge, in one made the lowest empty state another band's, and moved the d states' centre up by up to 0.4 eV and the anion's p down by up to 0.6 in the five where those were compared, while another choice of orbitals often changes a share by 10 to 60% of itself."}, "notes": ["Our DFT code projects the states on free atoms' orbitals, made orthogonal by Löwdin's method, and our own script averages over energy, so counts and shares are approximate.", "A shell's centre is the mean energy of the middle 80% of its filled states, over all its element's atoms, and its marks are the means around their 10% and 90% points. Its count includes its share of the bonds, so a formally empty shell has one too.", "Energies are from the valence-band top, and states are counted down to −17 eV. A shell may have gaps between its marks, so its centre is a mean and needn't be a level. Weight in a distant band can pull a mark far out, and the centre too.", "The U lowers the filled states of the shell that it acts on and raises the empty ones, so these figures depend on its size.", "The shares of the highest filled and the lowest empty state are means over any states that are degenerate with them. Those within 0.3 eV can differ, since a flatter band nearby can outweigh that state.", "The rest of the states lies in shells that aren't named, such as most elements' outer s, or in no orbital, as between the atoms. Most metals' empty p shells aren't projected on, so their neighbours' counts and shares take in part of that weight.", "These states are calculated without spin–orbit coupling, which would split Br 4p, Pb 6p and Tl 6p.", "The remaining notes are on the crystal's structure and ground state.", "In our tests on five chlorides and bromides, the gap in r²SCAN with a U was up to 1.5 eV too narrow.", "r²SCAN+U+rVV10 can choose the wrong magnetic order, or give one to a crystal that really has none.", "A U can give moments to a compound with one d electron that really has none, as it does the metal SrVO₃, and VO₂, whose ions really pair.", "With a U, an order of the d orbitals can distort a crystal far more than it really does."], "caution": "The crystal's structure or ground state is in some doubt; see the notes after the results.", "structure": {"cell": {"a": 5.995, "b": 7.231, "c": 7.241, "alpha": 61, "beta": 89.59, "gamma": 88.81}, "sites": [["Tl", "1a", 0, 0, 0], ["Pb", "1a", 0.6859, 0.6745, 0.6752], ["Ti", "1a", 0.7715, 0.3397, 0.3338], ["Br", "1a", 0.0271, 0.4476, 0], ["Br", "1a", 0.0266, 0.5556, 0.4428], ["Br", "1a", 0.0311, 0.0019, 0.5556], ["Br", "1a", 0.5388, 0.6779, 0.0876], ["Br", "1a", 0.5457, 0.1001, 0.2467], ["Br", "1a", 0.5475, 0.2576, 0.6739]], "relaxed_in": "r²SCAN+U+rVV10 (U = 1.4 eV on Ti)", "starting_structure": "a calculated one from the Alexandria database"}, "values": {"filled_shells": {"Tl 6s": {"electrons_per_atom": 2.0, "centre_eV": -4.01, "lower_mark_eV": -5.2, "upper_mark_eV": -1.1}, "Tl 6p": {"electrons_per_atom": 0.8, "centre_eV": null, "lower_mark_eV": null, "upper_mark_eV": -1.6}, "Pb 6s": {"electrons_per_atom": 2.0, "centre_eV": -7.39, "lower_mark_eV": -8.1, "upper_mark_eV": -2.0}, "Pb 6p": {"electrons_per_atom": 1.4, "centre_eV": null, "lower_mark_eV": null, "upper_mark_eV": -1.8}, "Ti 3d": {"electrons_per_atom": 2.4, "centre_eV": -2.09, "lower_mark_eV": null, "upper_mark_eV": -0.1}, "Br 4p": {"electrons_per_atom": 5.4, "centre_eV": -2.48, "lower_mark_eV": -4.1, "upper_mark_eV": -1.2}}, "shares_within_0.3_eV_of_the_valence_band_top_percent": {"Ti 3d": 67, "Br 4p": 28, "Pb 6p": 2, "Tl 6s": 1, "Tl 6p": 1, "Pb 6s": 1, "the rest": 1}, "shares_within_0.3_eV_of_the_conduction_band_bottom_percent": {"Ti 3d": 85, "Br 4p": 10, "Pb 6p": 3, "Tl 6p": 1, "the rest": 1}, "shares_of_the_highest_filled_state_percent": {"Ti 3d": 64, "Br 4p": 32, "Tl 6s": 1, "Pb 6p": 1, "the rest": 1}, "shares_of_the_lowest_empty_state_percent": {"Ti 3d": 88, "Br 4p": 6, "Pb 6p": 3, "Tl 6p": 2, "the rest": 1}, "other_spins_edge_below_the_valence_band_top_eV": 0.79, "other_spins_edge_above_the_conduction_band_bottom_eV": 0.57, "top_and_bottom_have_opposite_spins": false}, "ground_state": {"method": "r²SCAN+U+rVV10", "program": "our DFT code", "energy_above_hull_meV_per_atom": 23, "magnetic_order": "ferromagnetic", "kind_of_order_is_decided_in_this_method": false}, "notes_on_the_results": {"notes": ["Part of Tl 6p lies far down, among the s bands, which pull its lower mark down to −15.0 eV, and can pull its centre too, which comes out at −5.22 eV, so neither is given as a value.", "Part of Pb 6p lies far down, among the s bands, which pull its lower mark down to −14.3 eV, and can pull its centre too, which comes out at −4.27 eV, so neither is given as a value.", "Part of Ti 3d lies far down, among the s bands, which pull its lower mark down to −5.7 eV, so that isn't given as a value.", "The remaining notes are on the crystal's structure and ground state.", "The crystal's relaxation moved far from the starting structure.", "The crystal's relaxation began in space group P312 with 9 atoms in the primitive cell, and didn't keep that symmetry.", "The magnetic order is undecided, since the lowest states are too close to rank with confidence.", "The gap depends on the order: in r²SCAN+U+rVV10 and on the same k-points, another state, with opposed spins and no net moment, has a gap that is 0.07 eV wider.", "The electrons with a U may settle in several states, and this is the lowest that a search found in this cell."]}, "run_times": {"this_property": ["Our DFT code, r²SCAN+U+rVV10 single point with density of states (9 atoms, 80 k-points, 810-point k-mesh for the density of states, spin-polarised): 5.1 min on 16 vCPUs (Intel Xeon)."]}}